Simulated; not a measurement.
{"formula": "Nb2CoB2", "space_group": "P4/mbm", "property": "optical response and colour of a metal", "method": {"name": "r²SCAN", "program": "dft", "known_error": "In our tests on 21 metals, its reflectance near 633 nm missed the measured one by 4 percentage points in the median, but by 19 to 28 in copper, TiN and AuAl₂, and in an earlier test by 38 in VN."}, "notes": ["The spectrum is that of independent particles, without local fields or spin–orbit coupling. The free electrons' damping isn't calculated, but taken as 0.1 eV. The transitions between bands are smeared by 0.1 eV, and their lifetimes, which would smooth peaks and dips, are left out.", "A reflectance is a flat surface's at normal incidence, and the colour is that of its mirror reflection in daylight. They and ε are means over polarisations. The film is free-standing and has that mean ε, and the sunlight is AM1.5G. The sphere is far smaller than the wavelength, and a value for a range is a mean over photon energy.", "These are the figures of the magnetic order that is given, and can change much with that order. The plasma energy and colour can be far off if the moments are false.", "The lowest plasmon is taken as the first energy at which ε₁ rises through zero with an ε₂ under 2, or under 5 if that zero is sharp. The strongest peak of energy loss can lie far higher. Over 8 eV ε₁ often grazes zero, so the plasmon can be many eV wide, and another zero could have counted. Its energy hasn't been tested against measurement.", "The remaining notes are on the crystal's structure and ground state.", "r²SCAN puts the magnetic metals Cr, Fe and Co too low in energy beside many of their compounds, so one that has been made can seem unstable, most of all where that element is among its competing phases.", "r²SCAN can give a metal moments that are too large, or that the real one lacks, and can choose the wrong order."], "structure": {"cell": {"a": 5.866, "c": 3.292}, "sites": [["Nb", "4g", 0.1817, 0.6817, 0], ["Co", "2b", 0, 0, 0.5], ["B", "4h", 0.3922, 0.8922, 0.5]], "relaxed_in": "r²SCAN", "starting_structure": "a calculated one from the Alexandria database"}, "values": {"unscreened_plasma_energy_of_free_electrons_eV": 3.73, "least_unscreened_plasma_energy_over_polarisations_eV": 3.36, "polarisation_of_plasmon_and_onset": "along c", "lowest_plasmon_eV": 21.5, "interband_onset_eV": null, "reflectance_percent": {"450 nm": 52, "550 nm": 51, "633 nm": 53, "650 nm": 54}, "permittivity_at_633_nm": {"ε1": 6.4, "ε2": 24}, "interband_ε2": {"0.5 eV": 45, "0.75 eV": 32, "1 eV": 26, "1.25 eV": 23, "1.5 eV": 27, "2 eV": 23, "3 eV": 18, "5 eV": 11}, "colour_CIELAB": {"L*": 77, "a*": 0, "b*": 0, "C*": 0}, "sunlight_absorbed_by_an_opaque_piece_percent": 45, "daylight_through_a_10_nm_film_percent": 19, "width_of_hyperbolic_range_eV": 0.0, "absorption_of_a_small_sphere_in_water_um2_per_um3": {"400 to 700 nm": 11, "700 to 1350 nm": 4.3}, "mean_interband_ε2_from_800_to_2500_nm": 29}, "ground_state": {"method": "r²SCAN", "program": "dft", "energy_above_hull_meV_per_atom": 17, "magnetic_order": "ferromagnetic"}, "notes_on_the_results": {"notes": ["The free electrons' plasma energy is 3.73 eV (3.4 across c and 4.4 along c). The plasmon is given for light polarised along c, where the crystal conducts best. That polarisation's ε₁ first rises through zero at 0.85 eV, but with an ε₂ of 22 that is too damped to count as a plasmon. The lowest zero that is sharp, or has little loss, is the plasmon at 21.50 eV.", "For light polarised along c, the ε₂ of the transitions between bands is already over 1 at 0.3 eV, the lowest energy that is looked at, so no onset is given. A clear window, in which it stays under 1 just above the plasmon, is looked for only where the plasmon lies under 5 eV.", "The absorption of a small sphere of it in water has no strong, clear peak between 0.5 and 5 eV, but rises to 47 μm² per μm³ by 5 eV. The sphere's plasmon needs ε₁ near −3.5 and a small ε₂.", "From 3.58 eV to 4.27 eV, ε₁ is negative for one polarisation and positive for another, and that is the widest of several such stretches. But to count as hyperbolic it has to be larger in size than ε₂ in both, and no such range is 0.05 eV wide. Within that stretch it comes nearest at 3.76 eV, where ε is −0.78 + 15i across c and 3.5 + 17i along c."]}, "run_times": {"this_property": ["r²SCAN single point with independent-particle optics (10 atoms, 720 k-points, 360-point k-mesh for the optics, 120 bands, k·p interpolation between the k-points, spin-polarised): 1.8 min on 4 vCPUs (AMD EPYC)."]}}